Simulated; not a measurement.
{"formula": "Hg2SeS", "space_group": "I-42d", "property": "surface energy and work function", "of": {"face": "(1 0 1)", "termination": "half a plane of Hg, with Se at 0.67 Å beneath it as cut"}, "method": {"name": "r²SCAN+rVV10 on a slab", "program": "dft", "known_error": "In our r²SCAN tests, work functions were 0.2 eV too low on average and up to 0.7 (37 faces of 16 crystals), and five elements' mean surface energies within 21% of measurement; compounds' are untested."}, "notes": ["The surface stress is rough: in our test on one face of a metal, it went from 0.8 to 1.9 N/m with the mesh and the thickness.", "The cut leaves half of one plane on each side, and a face that ends in a whole plane can have very different values.", "The cut breaks 7.4 Hg–Se (2.66 Å) and 2.5 Hg–S (2.56 Å) bonds per nm², for the two new faces together.", "The slab is bare and stoichiometric. A learned potential (PET-OMat) chose its cut and starting positions, from which r²SCAN+rVV10 relaxed it, with its middle held. A reconstruction may have been missed, and no other thickness was tried.", "The values leave out spin–orbit coupling."], "caution": "Some of these results are doubtful; see the notes after them.", "structure": {"cell": {"a": 6.021, "c": 12.019}, "sites": [["Hg", "8d", 0.2647, 0.25, 0.125], ["Se", "4a", 0, 0, 0], ["S", "4b", 0, 0, 0.5]], "relaxed_in": "r²SCAN+rVV10", "starting_structure": "a calculated one from the Alexandria database", "slab": {"atoms": 48, "thickness_A": 16.1, "surface_cell": {"a": 6.02, "b": 13.44, "gamma": 90.0}}}, "values": {"surface_energy_J_per_m2": 0.39, "work_function_eV": null, "tensile_surface_stress_averaged_over_directions_N_per_m": 0.1, "outer_atoms_move_out_from_slab_middle_A": {"Hg": -1.1}}, "ground_state": {"method": "r²SCAN+rVV10", "program": "dft", "energy_above_hull_meV_per_atom": 35, "magnetic_order": "none"}, "notes_on_the_results": {"notes": ["The crystal has next to no gap, but the slab has one of 0.57 eV, and its Fermi level is taken at the middle of that. So its levels are unreliable, and aren't given as values.", "Relaxing moves Hg atoms by up to 1.3 Å, so the values are of a face that has rearranged, and may no longer end as it was cut.", "The atoms of so soft a crystal can stay where the learned potential left them, with forces under the limit, so the outer atoms' moves are unsure.", "Another cut of this face gives 0.39 J/m², as the mean of its two sides.", "The remaining notes are on the crystal's structure and ground state.", "The ground state's bands, in r²SCAN+rVV10, touch or overlap only slightly, and that functional can close a real gap."]}, "run_times": {"this_property": ["The learned potential PET-OMat, first guess at the structure, which DFT may not use (8 atoms): 9 s on 4 vCPUs (AMD EPYC).", "The learned potential PET-OMat, screening and relaxations of candidate slabs, 3 runs (at most 112 atoms): from 32 s (1 face) to 5.3 min (13 faces) on 16 vCPUs (AMD EPYC), summing to 7.6 min.", "r²SCAN+rVV10 relaxation in a fixed cell, 4 runs (cell with vacuum): from 74 s (24 atoms, 25 k-points, 8 steps) to 4.0 min (48 atoms, 20 k-points, 8 steps) on 16 vCPUs (AMD EPYC), summing to 9.0 min.", "r²SCAN+rVV10 single point, 8 runs: from 20 s (8 atoms, 1,024 k-points) to 2.5 min (48 atoms, 40 k-points, cell with vacuum) on 16 vCPUs, summing to 10 min.", "r²SCAN+rVV10 single point with band energies, 3 runs (cell with vacuum): from 64 s (24 atoms, 81 k-points, bands at 16 k-points) to 3.6 min (48 atoms, 40 k-points, bands at 17 k-points) on 16 vCPUs (AMD EPYC), summing to 6.7 min.", "Together these used 8.9 vCPU-hours.", "These runs were for 4 cuts of its faces together."]}}